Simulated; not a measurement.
{"layers_of": "acac", "formula": "C5H7O2", "series": "Only the coverage changes.", "abbreviations": {"acac": "acetylacetonate, C5H7O2"}, "face": "Rh(100)", "about": "Part of a network of reactions for the thermal atomic layer deposition of Rh on itself. The slab was cut from the crystal at rev-vdW-DF2's lattice (a = 3.811 Å), and is 7.6 Å thick, with its lowest 60% of atoms held. In rev-vdW-DF2 its surface energy is 14% above that of the lowest face that was tried, (111). In rev-vdW-DF2's tests of this slab with Cl, CO and an adatom, a finer k-mesh than the energies' moved an energy of adsorption by up to 0.01 eV (0.6%), a wider cell (where the site was the same) by 0.007 eV (0.4%), and more held layers by 0.02 eV (1.1%), where the percentages are of those energies' mean size.", "method": "Plane-wave PAW DFT in our DFT code. rev-vdW-DF2 made the structures and vibrations, from starts that learned potentials proposed, and r²SCAN+rVV10, optB88-vdW and RPBE are single points on those structures. optB88-vdW is close kin to rev-vdW-DF2, so their agreement shows little. RPBE has no dispersion, so it binds large fragments too weakly, to the slab and to each other. A star marks what is adsorbed. Energies are electronic, with no zero-point energy unless they say so. PET-MAD ran with D3 dispersion. The slab is Rh80, with its lowest 48 atoms held, in a cell of 1.16 nm² by 27.5 Å, with a dipole correction. Its k-mesh is 2×2 shifted for structures and 3×3 for energies, which are extrapolated from a Gaussian smearing of 0.2 eV. Each energy had a search for lower electronic states. rev-vdW-DF2's also tested for a magnet, and the other methods have spin only where it found one. Each layer is the lowest that was found with every copy whole and touching the slab, and with no atom of the slab over about 1.8 Å from its site. It has to repeat with the cell, so an order that doesn't fit is missed. Copies may not come within bonding distance, of about 1.25 single bonds, except by metal, Si or B atoms, or as bare P. Nothing here tests a layer against breaking up, or against a compound of the film. The cell holds only a few copies, and some counts can't pack evenly in it. So where the binding jumps, and by how much, depends on the cell as well as on the ligand. ", "known_errors": ["Against 9 binding energies of H, O and small molecules on Ru, Rh and Ir, derived from measurements, the mean absolute error was 0.33 eV (29% of the mean size) in rev-vdW-DF2, 0.49 (43%) in r²SCAN+rVV10, 0.33 (29%) in optB88-vdW and 0.29 (25%) in RPBE. In rev-vdW-DF2, all of them were too strong. RPBE's error is mostly that of NH₃ and two alkanes, which it binds too weakly or not at all. In rev-vdW-DF2, 7 differences between them of over 0.2 eV (0.61 on average) were 25% off, and 100% had the right sign. So rev-vdW-DF2 missed our pass mark (0.2 eV and 25%, with differences under 50% off and 85% right in sign). Trends between faces are barely tested. No measured case had a halogen, a precursor or a large ligand, or was on Mo or a compound.", "Against the 7 densest layers seen in vacuum on Ru and Rh, the mean absolute error was 0.10 of a layer (17% of the mean size) in rev-vdW-DF2, 0.14 (23%) in r²SCAN+rVV10, 0.10 (17%) in optB88-vdW and 0.08 (14%) in RPBE. Ours end where one more molecule binds by under 30 kT, partly at assumed temperatures, and Cl's and Br's were 56% and 31% too dense in rev-vdW-DF2, though slow sticking may limit the measured ones. Against 2 measured falls of binding with coverage on Ru, the mean absolute error was 0.18 eV (41% of the mean size) in rev-vdW-DF2, 0.15 (34%) in r²SCAN+rVV10, 0.18 (40%) in optB88-vdW and 0.07 (16%) in RPBE. So rev-vdW-DF2 met our pass mark (20% in the layers, and 0.2 eV and 50% in the falls). No measured case was of a large ligand, or on Mo or a compound.", "For 42 random fragments and faces, a search twice as long from another seed differed by 0.010 eV a copy on average over 216 counts (4% of their mean change with coverage), and 0.24 at worst, where no atom of the slab had moved by over 0.8 Å. Where one had, it was 0.037 eV a copy on average over 69 counts (11% of their mean change with coverage), and 0.23 at worst.", "In 54 random cases with no spin in the narrower cells, VASP's r²SCAN+rVV10 gave the changes in a copy's mean energy with coverage within 0.011 eV of this program's on average (2.4% of their mean size), and 0.05 eV at worst."], "search": "At each count the learned potential PET-MAD began 64 to 96 relaxations, of ordered and random arrangements and of changes to the lowest. Another learned potential also ranked the lowest, with short anneals. DFT relaxed up to 5 of each count, and a lower one may exist.", "reaction": "5 CH4(g) + 2 H2O(g) → acac* + 8.5 H2(g)", "how_to_read": "A further copy's energy is the mean for those added since the row before. Structures have z from the clean slab's highest atom, and leave out H. Distances between copies leave out H.", "clean_face_in_rev-vdW-DF2": {"sides_Å": [[10.78, 0.0], [0.0, 10.78]], "repeats_of_its_smallest_cell": 16, "work_function_eV": 5.37, "highest_atoms_Å": "Rh 1.35 1.35 -1.82; Rh 1.35 4.04 -1.82; Rh 1.35 6.74 -1.82; Rh 1.35 9.43 -1.82; Rh 4.04 1.35 -1.82; Rh 4.04 4.04 -1.82; Rh 4.04 6.74 -1.82; Rh 4.04 9.43 -1.82; Rh 6.74 1.35 -1.82; Rh 6.74 4.04 -1.82; Rh 6.74 6.74 -1.82; Rh 6.74 9.43 -1.82; Rh 9.43 1.35 -1.82; Rh 9.43 4.04 -1.82; Rh 9.43 6.74 -1.82; Rh 9.43 9.43 -1.82; Rh 0.00 0.00 0.00; Rh 0.00 2.70 0.00; Rh 0.00 5.39 0.00; Rh 0.00 8.09 0.00; Rh 2.70 0.00 0.00; Rh 2.70 2.70 0.00; Rh 2.70 5.39 0.00; Rh 2.70 8.09 0.00; Rh 5.39 0.00 0.00; Rh 5.39 2.70 0.00; Rh 5.39 5.39 0.00; Rh 5.39 8.09 0.00; Rh 8.09 0.00 0.00; Rh 8.09 2.69 0.00; Rh 8.08 5.39 0.00; Rh 8.09 8.09 0.00"}, "layers": [{"copies": 1, "per_nm²": 0.9, "each_further_copy_eV": {"rev-vdW-DF2": 3.72, "r²SCAN+rVV10": 4.02, "optB88-vdW": 3.61, "RPBE": 6.23, "range": "2.62 eV, 60% of their mean size (0.41 eV without RPBE)", "signs": "agree"}, "in_rev-vdW-DF2": {"copies_by_their_bonds": {"C to 1 Rh (×2); C to 2 Rh; O to 1 Rh (×2)": 1}, "bonds_to_the_slab_Å": {"C–Rh": "2.17 to 2.35", "O–Rh": "2.01"}, "mean_bader_charge_e": -0.68, "work_function_eV": 4.83, "largest_move_of_a_slab_atom_Å": 0.09, "structure_Å": "C 5.55 4.38 2.97; C 6.19 5.44 2.09; O 7.51 5.34 1.99; C 5.50 6.74 1.98; C 6.19 8.04 2.09; C 5.55 9.10 2.97; O 7.51 8.13 1.99"}}, {"copies": 2, "per_nm²": 1.7, "each_further_copy_eV": {"rev-vdW-DF2": 3.38, "r²SCAN+rVV10": 3.67, "optB88-vdW": 3.25, "RPBE": 6.13, "range": "2.88 eV, 70% of their mean size (0.42 eV without RPBE)", "signs": "agree"}, "mean_of_all_copies_eV": {"rev-vdW-DF2": 3.55, "r²SCAN+rVV10": 3.84, "optB88-vdW": 3.43, "RPBE": 6.18}, "in_rev-vdW-DF2": {"copies_by_their_bonds": {"C to 1 Rh (×2); C to 2 Rh; O to 1 Rh (×2)": 2}, "bonds_to_the_slab_Å": {"C–Rh": "2.17 to 2.36", "O–Rh": "2.02"}, "to_the_nearest_other_copy_Å": "3.65", "mean_bader_charge_e": -0.71, "work_function_eV": 4.52, "largest_move_of_a_slab_atom_Å": 0.08, "structure_Å": "C 0.17 -1.01 2.94; C 0.82 0.05 2.09; O 2.15 -0.03 2.00; C 0.13 1.35 1.98; C 0.82 2.65 2.09; C 0.17 3.72 2.93; O 2.15 2.74 2.00; C 5.56 -1.01 2.94; C 6.21 0.06 2.09; O 7.54 -0.03 2.00; C 5.53 1.36 1.98; C 6.21 2.65 2.09; C 5.56 3.73 2.93; O 7.54 2.74 2.00"}}, {"copies": 3, "per_nm²": 2.6, "each_further_copy_eV": {"rev-vdW-DF2": 4.46, "r²SCAN+rVV10": 4.75, "optB88-vdW": 4.26, "RPBE": 7.48, "range": "3.22 eV, 61% of their mean size (0.49 eV without RPBE)", "signs": "agree"}, "mean_of_all_copies_eV": {"rev-vdW-DF2": 3.85, "r²SCAN+rVV10": 4.15, "optB88-vdW": 3.71, "RPBE": 6.61}, "in_rev-vdW-DF2": {"copies_by_their_bonds": {"C to 1 Rh (×2); O to 1 Rh (×2)": 1, "C to 1 Rh (×3); O to 2 Rh (×2)": 1, "C to 1 Rh (×2); C to 2 Rh; O to 1 Rh (×2)": 1}, "bonds_to_the_slab_Å": {"C–Rh": "2.12 to 2.36", "O–Rh": "2.02 to 2.23"}, "to_the_nearest_other_copy_Å": "3.12 to 3.28", "mean_bader_charge_e": -0.75, "work_function_eV": 3.95, "largest_move_of_a_slab_atom_Å": 0.17, "structure_Å": "C 5.38 4.88 3.02; C 6.13 5.73 2.01; O 7.44 5.50 1.96; C 5.66 7.21 1.99; C 6.68 7.99 2.69; C 6.47 8.28 4.15; O 7.80 8.28 2.19; C 8.16 0.88 2.99; C 7.11 1.11 1.92; O 6.98 2.44 1.59; C 5.84 0.40 2.09; C 4.48 0.90 1.96; C 3.40 0.22 2.78; O 4.17 2.18 1.64; C 0.15 4.35 2.94; C 0.81 5.41 2.08; O 2.13 5.31 2.00; C 0.13 6.71 1.97; C 0.83 8.00 2.08; C 0.21 9.05 2.98; O 2.16 8.07 1.99"}}, {"copies": 4, "per_nm²": 3.4, "each_further_copy_eV": {"rev-vdW-DF2": 5.91, "r²SCAN+rVV10": 6.2, "optB88-vdW": 5.69, "RPBE": 9.39, "range": "3.70 eV, 54% of their mean size (0.51 eV without RPBE)", "signs": "agree"}, "mean_of_all_copies_eV": {"rev-vdW-DF2": 4.37, "r²SCAN+rVV10": 4.66, "optB88-vdW": 4.2, "RPBE": 7.31}, "in_rev-vdW-DF2": {"copies_by_their_bonds": {"C to 1 Rh (×2); O to 1 Rh (×2)": 2, "C to 1 Rh (×3); O to 2 Rh (×2)": 2}, "bonds_to_the_slab_Å": {"C–Rh": "2.05 to 2.27", "O–Rh": "2.04 to 2.14"}, "to_the_nearest_other_copy_Å": "2.91 to 2.92", "mean_bader_charge_e": -0.78, "work_function_eV": 3.39, "largest_move_of_a_slab_atom_Å": 0.28, "structure_Å": "C 5.11 1.69 3.15; C 4.64 2.70 2.14; O 5.48 3.70 1.90; C 3.15 2.96 2.08; C 2.97 4.27 2.75; C 3.07 4.34 4.25; O 2.88 5.35 2.13; C 10.67 3.56 3.13; C 9.80 3.62 1.89; O 9.48 4.93 1.62; C 8.66 2.62 1.88; C 9.16 1.22 1.95; C 8.92 0.46 3.24; O 10.51 1.20 1.59; C 2.32 9.73 4.25; C 2.42 9.66 2.75; O 2.51 10.74 2.13; C 2.24 8.35 2.08; C 0.75 8.09 2.14; C 0.28 7.08 3.15; O -0.09 9.09 1.90; C 5.50 8.95 3.13; C 6.37 9.01 1.89; O 6.69 10.32 1.62; C 7.51 8.01 1.88; C 7.01 6.61 1.95; C 7.25 5.85 3.24; O 5.66 6.59 1.59"}}, {"copies": 5, "per_nm²": 4.3, "each_further_copy_eV": {"rev-vdW-DF2": 6.46, "r²SCAN+rVV10": 7.34, "optB88-vdW": 5.81, "RPBE": 7.4, "range": "1.59 eV, 24% of their mean size (1.53 eV without RPBE)", "signs": "agree"}, "mean_of_all_copies_eV": {"rev-vdW-DF2": 4.79, "r²SCAN+rVV10": 5.2, "optB88-vdW": 4.52, "RPBE": 7.33}, "in_rev-vdW-DF2": {"copies_by_their_bonds": {"O to 2 Rh": 2, "C to 1 Rh; O to 1 Rh (×2)": 1, "C to 1 Rh (×2); O to 1 Rh; O to 2 Rh": 1, "C to 1 Rh; H to 1 Rh; O to 1 Rh (×2)": 1}, "bonds_to_the_slab_Å": {"C–Rh": "2.06 to 2.27", "H–Rh": "1.89", "O–Rh": "2.07 to 2.17"}, "to_the_nearest_other_copy_Å": "2.93 to 3.01", "mean_bader_charge_e": -0.52, "work_function_eV": 4.34, "largest_move_of_a_slab_atom_Å": 0.17, "structure_Å": "C 6.64 4.20 5.96; C 7.80 3.82 5.05; O 8.95 3.85 5.54; C 7.63 3.48 3.67; C 6.51 3.20 2.92; C 5.09 3.19 3.36; O 6.67 2.85 1.65; C 10.48 6.92 6.14; C 10.65 8.06 5.16; O 10.85 9.21 5.64; C 10.57 7.89 3.73; C 10.63 6.73 3.00; C 10.91 5.37 3.54; O 10.46 6.76 1.68; C 9.61 0.87 4.04; C 10.28 0.98 2.72; O 10.41 -0.08 2.06; C 10.84 2.27 2.20; C 12.21 2.46 2.81; C 12.35 2.40 4.31; O 13.22 2.72 2.14; C 7.39 7.18 3.53; C 6.40 7.10 2.41; O 5.98 5.96 2.06; C 5.76 8.33 1.91; C 6.43 9.65 1.88; C 6.16 10.63 3.00; O 7.77 9.53 1.57; C 13.83 9.66 4.30; C 13.53 9.43 2.84; O 13.41 10.49 2.15; C 13.36 8.14 2.22; C 13.63 6.86 2.80; C 14.08 6.64 4.23; O 13.53 5.78 2.13"}}, {"copies": 6, "per_nm²": 5.2, "each_further_copy_eV": {"rev-vdW-DF2": 7.86, "r²SCAN+rVV10": 8.19, "optB88-vdW": 7.59, "RPBE": 11.84, "range": "4.25 eV, 48% of their mean size (0.60 eV without RPBE)", "signs": "agree"}, "mean_of_all_copies_eV": {"rev-vdW-DF2": 5.3, "r²SCAN+rVV10": 5.69, "optB88-vdW": 5.03, "RPBE": 8.08}, "in_rev-vdW-DF2": {"copies_by_their_bonds": {"O to 2 Rh": 2, "C to 1 Rh; O to 1 Rh (×2)": 2, "C to 1 Rh; H to 1 Rh; O to 1 Rh (×2)": 2}, "bonds_to_the_slab_Å": {"C–Rh": "2.13 to 2.17", "H–Rh": "1.83", "O–Rh": "2.05 to 2.17"}, "to_the_nearest_other_copy_Å": "2.70 to 2.90", "mean_bader_charge_e": -0.49, "work_function_eV": 4.0, "largest_move_of_a_slab_atom_Å": 0.16, "structure_Å": "C 2.31 1.25 6.22; C 2.15 2.41 5.24; O 1.90 3.52 5.77; C 2.24 2.33 3.81; C 2.44 1.25 2.97; C 2.72 -0.14 3.39; O 2.44 1.37 1.66; C 7.66 6.70 6.22; C 7.52 7.86 5.23; O 7.25 8.97 5.74; C 7.61 7.76 3.79; C 7.81 6.67 2.97; C 8.10 5.28 3.40; O 7.82 6.78 1.66; C 8.27 0.66 4.26; C 8.23 0.88 2.79; O 7.96 -0.10 2.07; C 8.49 2.25 2.20; C 9.79 2.75 2.77; C 10.01 3.01 4.23; O 10.77 2.95 2.03; C 2.84 6.00 4.26; C 2.81 6.23 2.78; O 2.55 5.25 2.06; C 3.08 7.60 2.20; C 4.38 8.10 2.78; C 4.59 8.35 4.24; O 5.35 8.32 2.04; C 5.47 4.19 4.32; C 5.31 4.05 2.82; O 5.27 5.14 2.17; C 5.20 2.79 2.17; C 5.32 1.50 2.79; C 5.35 1.28 4.28; O 5.32 0.44 2.09; C 10.86 9.61 4.31; C 10.70 9.45 2.82; O 10.67 10.55 2.16; C 10.59 8.20 2.16; C 10.69 6.92 2.80; C 10.71 6.70 4.29; O 10.70 5.85 2.10"}}], "denser_layers": "The search stopped once further copies bound over 3.5 eV more weakly than a lone one on PET-MAD. Beyond 5 in the cell further copies bind over 3.5 eV more weakly than a lone one in rev-vdW-DF2, so those rows are forced packings. A real layer may saturate well before that.", "whether_the_methods_agree_on_further_copies": {"margin_eV": 0.05, "on_each_member's_sign": {"agree": 6, "disagree": 0}, "on_each_pair's_order": {"agree": 13, "disagree": 2}}, "run_times": ["a search for a fragment's layers with the learned potential PET-MAD (164 atoms): 3,417 s on 16 vCPUs (Intel Xeon).", "anneals by molecular dynamics, and relaxations with a learned potential, and not DFT, 6 runs (94 to 164 atoms): 93 to 147 s each on one shared H100.", "relaxations with a learned potential, and not DFT, 6 runs (94 to 164 atoms): 2 to 4 s each on one shared H100.", "rev-vdW-DF2 relaxation of a slab in our DFT code, 25 runs (80 to 164 atoms): 67 to 1,034 s each on 16 vCPUs (AMD EPYC, Intel Xeon).", "rev-vdW-DF2 single point on a slab in our DFT code, with a search for lower electronic states, 8 runs (80 to 164 atoms): 27 to 1,429 s each on 16 vCPUs (AMD EPYC, Intel Xeon).", "r²SCAN+rVV10 single point on a slab in our DFT code, with a search for lower electronic states, 7 runs (80 to 164 atoms): 194 to 1,108 s each on 16 vCPUs (AMD EPYC, Intel Xeon).", "optB88-vdW single point on a slab in our DFT code, with a search for lower electronic states, 7 runs (80 to 164 atoms): 53 to 281 s each on 16 vCPUs (AMD EPYC, Intel Xeon).", "RPBE single point on a slab in our DFT code, with a search for lower electronic states, 7 runs (80 to 164 atoms): 59 to 136 s each on 16 vCPUs (AMD EPYC, Intel Xeon)."]}